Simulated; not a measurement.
{"formula": "MnFeS2", "space_group": "P-4m2", "property": "band gap", "method": {"name": "HSE06, without phonons or spin–orbit coupling", "program": "dft", "known_error": "In our tests on 44 magnetic insulators of 3d metals, HSE06 missed the measured gap, mostly an edge of absorption, by 0.7 eV on average, and was usually too wide."}, "notes": ["The least direct gap is taken within one spin.", "HSE06 can open a false gap in a magnetic chalcogenide, pnictide or intermetallic compound of V, Cr, Fe, Co or Ni that is really a metal, or make a real gap far too wide: in one of our tests three times the measured one.", "The remaining notes are on the crystal's structure and ground state.", "r²SCAN's large moments can open a gap in a chalcogenide or pnictide of Fe, Co or Ni that is really a metal, as FeSe is, though a real gap may also be over twice as wide.", "r²SCAN+rVV10 can choose the wrong magnetic order, or give one to a crystal that really has none."], "caution": "The crystal's structure or ground state is in some doubt; see the notes after the results.", "structure": {"cell": {"a": 3.99, "c": 4.768}, "sites": [["Mn", "1a", 0, 0, 0], ["Fe", "1b", 0.5, 0.5, 0], ["S", "2g", 0, 0.5, 0.2588]], "relaxed_in": "r²SCAN+rVV10", "starting_structure": "a calculated one from the Alexandria database"}, "values": {"band_gap_eV": 2.35, "gap_type": "indirect", "valence_top_at": "R", "conduction_bottom_at": "M", "least_direct_gap_eV": 2.76, "least_direct_gap_at": "M"}, "ground_state": {"method": "r²SCAN+rVV10", "program": "dft", "energy_above_hull_meV_per_atom": 111, "band_gap_eV": 0.24, "magnetic_order": "ferrimagnetic"}, "notes_on_the_results": {"notes": ["Both edges belong to the majority spin.", "The remaining notes are on the crystal's structure and ground state.", "The crystal's relaxation moved far from the starting structure.", "Another structure of this formula, one from Alexandria in space group P4/mmm, lies 26 meV per atom below the crystal."]}, "run_times": {"this_property": ["HSE06 single point with band energies (4 atoms, 108 k-points, bands at 5 k-points, spin-polarised): 22 s on 16 vCPUs (AMD EPYC)."]}}